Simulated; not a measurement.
{"formula": "FeCu6Zn12", "space_group": "R-3", "property": "orbital make-up of the electronic states", "method": {"name": "r²SCAN, with Löwdin's projections of the states", "program": "our DFT code", "known_error": "In our tests on 61 crystals, our DFT code and VASP agreed within 0.05 eV on a centre and 1 point on a share nine times in ten, but another choice of orbitals often changes a share by 10 to 60% of itself, and typically moves a centre by 0.1 eV, or by 0.3 for an early metal's d and 0.7 for a metal's p."}, "notes": ["Our DFT code projects the states on free atoms' orbitals, made orthogonal by Löwdin's method, and our own script averages over energy, so counts and shares are approximate.", "A shell's centre is the mean energy of the middle 80% of its filled states, over all its element's atoms, and its marks are the means around their 10% and 90% points. Its count includes its share of the bonds, so a formally empty shell has one too.", "In our tests against measurement (in arXiv:1505.05245 and arXiv:2007.11150), r²SCAN put the d states of Zn and Cd 1.6 to 3.2 eV too high.", "Energies are from the Fermi level, and states are counted down to −12 eV, or −17 for Zn 3d. A shell may have gaps between its marks, so its centre is a mean and needn't be a level. Weight in a distant band can pull a mark far out, and the centre too.", "Densities of states are of both spins, and are converged to about 5%, except beside narrow peaks and in dips. Those at the Fermi level are averaged over about 0.1 eV, so beside a steep edge they take in its tail.", "The remaining notes are on the crystal's structure and ground state.", "r²SCAN puts the magnetic metals Cr, Fe and Co too low in energy beside many of their compounds, so one that has been made can seem unstable, most of all where that element is among its competing phases.", "r²SCAN can give a metal moments that are too large, or that the real one lacks, and can choose the wrong order."], "caution": "Some of these results are doubtful; see the notes after them.", "values": {"filled_shells": {"Fe 3d": {"electrons_per_atom": 6.9, "centre_eV": -2.86, "lower_mark_eV": -4.9, "upper_mark_eV": -0.5}, "Cu 3d": {"electrons_per_atom": 9.8, "centre_eV": -3.49, "lower_mark_eV": -4.6, "upper_mark_eV": -2.6}, "Zn 3d": {"electrons_per_atom": 10.0, "centre_eV": -7.75, "lower_mark_eV": -8.3, "upper_mark_eV": -7.2}}, "states_at_the_fermi_level_per_eV_per_atom": 0.27, "mean_states_per_eV_per_atom_in_ranges_from_the_fermi_level": {"−1.5 to 0 eV": 0.33, "−0.3 to 0 eV": 0.3, "0 to 0.3 eV": 0.26, "0 to 1.5 eV": 0.26}, "shares_at_the_fermi_level_percent": {"Fe 3d": 23, "Cu 3d": 8, "Zn 3d": 1, "the rest": 68}, "states_at_the_fermi_level_per_eV_per_atom_of_its_element": {"Fe 3d": 1.18, "Cu 3d": 0.072, "Zn 3d": 0.006}}, "structure": {"cell": {"a": 8.868, "c": 11.044}, "sites": [["Fe", "3a", 0, 0, 0], ["Cu", "18f", 0.0244, 0.4363, 0.7025], ["Zn", "18f", 0.0324, 0.1863, 0.8132], ["Zn", "18f", 0.0612, 0.8454, 0.4132]], "relaxed_in": "r²SCAN", "starting_structure": "a calculated one from the Alexandria database"}, "ground_state": {"method": "r²SCAN", "program": "our DFT code", "energy_above_hull_meV_per_atom": 50, "magnetic_order": "antiferromagnetic"}, "notes_on_the_results": {"notes": ["Within 1.5 eV of the Fermi level the density of states, per eV and atom and averaged over about 0.1 eV, is highest (0.38) at −1.20 eV. Within 1.5 eV of the Fermi level it is lowest (0.20) at +1.20 eV.", "The rest of the states lies in shells that aren't named, such as most elements' outer s, or in no orbital, as between the atoms. At the Fermi level it is so large that the named shells are a poor description. Most metals' empty p shells aren't projected on, so their neighbours' counts and shares take in part of that weight.", "The remaining notes are on the crystal's structure and ground state.", "In its magnetic order, a distortion strains the crystal by up to 0.3% and shifts atoms by up to 0.01 Å, which is averaged out in the structure that is given."]}, "run_times": {"this_property": ["Our DFT code, r²SCAN single point with density of states (38 atoms, 108 k-points, 726-point k-mesh for the density of states, spin-polarised): 7.5 min on 16 vCPUs (AMD EPYC)."]}}